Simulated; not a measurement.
{"formula": "Rb2UCl5F", "space_group": "Cm", "property": "magnetic ground state among collinear orders", "method": {"name": "r²SCAN+U (U = 1 eV on uranium)", "program": "dft", "known_error": "On oxides and halides of Ce and uranium we have tested it on only two measured magnets, which are too few to give its error."}, "notes": ["The moments are spins alone, and a site's is that within a sphere whose radius is about 0.4 of its atom's shortest bond.", "A label such as Cl1 counts that element's sites, in the structure's order.", "The values with spin–orbit coupling rest on a further run, with no atom moved and the spins started along c. All the others leave it out. A small change in an actinide's spin doesn't show that the coupling matters little.", "The moments on uranium are the spins alone, without the orbital moment, which opposes the spin and is usually as large or larger. The real moments on uranium, and their order, may be quite different, or they may vanish.", "In our tests on UO₂, CeO₂ and CeF₃, the gap in r²SCAN+U was about 1 to 3 eV too narrow (against the measured gaps in Chen and Kaltsoyannis, J. Phys. Chem. C 126, 11426, 2022; Lukens et al., Chemical Science, 2023; and Itoh et al., Journal of Luminescence, 2009).", "With spin–orbit coupling a gap in r²SCAN+U is usually too narrow, so it needn't be nearer the real one than the gap without."], "caution": "Some of these results are doubtful; see the notes after them.", "values": {"magnetic_order": "ferromagnetic", "kind_of_order_is_decided_in_this_method": false, "net_moment_μB_per_formula_unit": 2.0, "magnetisation_T": 0.082, "site_moments_μB": {"U": 1.61, "Cl1": -0.03}, "with_spin_orbit": {"sizes_of_spin_moments_μB": {"U": 1.51}, "net_spin_moment_μB_per_formula_unit": 1.89}, "without_it_on_the_same_k_points": {"sizes_of_spin_moments_μB": {"U": 1.61}, "net_spin_moment_μB_per_formula_unit": 2.0}, "list_of_orders": [{"order": "spins opposed in half of the U–U pairs at 7.29 Å", "energy_meV_per_magnetic_atom": -0.1}, {"order": "spins opposed in all of the U–U pairs at 7.29 Å", "energy_meV_per_magnetic_atom": -0.1}, {"order": "parallel spins", "energy_meV_per_magnetic_atom": 0}, {"order": "no moments", "energy_meV_per_magnetic_atom": 1125}]}, "structure": {"cell": {"a": 12.477, "b": 7.518, "c": 7.631, "beta": 127.58}, "sites": [["Rb", "2a", 0, 0, 0], ["Rb", "2a", 0.4946, 0, 0.5264], ["U", "2a", 0.2456, 0, 0.7817], ["Cl", "2a", 0.504, 0, 0.9674], ["Cl", "4b", 0.2096, 0.2453, 0.4994], ["Cl", "4b", 0.2888, 0.2488, 0.0659], ["F", "2a", 0.0446, 0, 0.6657]], "relaxed_in": "r²SCAN+U (U = 1 eV on uranium)", "starting_structure": "a calculated one from the Alexandria database"}, "ground_state": {"method": "r²SCAN+U", "program": "dft", "energy_above_hull_meV_per_atom": 26}, "notes_on_the_results": {"notes": ["By their coarse meshes of k-points, the list's energies can be several meV off.", "The crystal's relaxation moved far from the starting structure.", "The crystal's relaxation began in space group I4mm with 9 atoms in the primitive cell, and didn't keep that symmetry.", "The magnetic order is undecided, since the lowest states are too close to rank with confidence. One of them has opposed spins and no net moment, and the values are for another. The spins lie 7.3 Å or more apart and hardly couple, so they would be paramagnetic at all but the lowest temperatures.", "This is the lowest state found from six collinear starts. The list's distances and energies, per U, are from rougher runs with fewer k-points, on the structure relaxed from parallel spins. With the full k-points, and relaxed only where that promised a gain, the best other state lies within 0.1 meV per U of it.", "The electrons with a U may settle in several states, and this is the lowest that a search found in this cell. The orbitals with a U have less symmetry than the starting structure, and the atoms were free to follow. An order of f orbitals can distort a crystal far more here than it really does."]}}